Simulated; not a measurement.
{"film": "amorphous Zr₂Al₂O₇", "gas": "HCl", "bond": "Al–O", "reaction": "Al–O + HCl → Al–Cl + H–O", "method": "Plane-wave PAW DFT in VASP 6.6.1, at Γ, in fixed periodic cells with one molecule and no spin. The learned potential PET-MAD, with D3(BJ), proposed paths from each bond's roomiest sides, chose the bonds that DFT repeats, and chose the optimiser's steps. r²SCAN+rVV10 converged every minimum and saddle on its own forces at 400 eV, and relaxed down both sides of each saddle. Vibrations, and the energies that an outcome or a doubt quotes, are also at those settings. The other energies are single points at those structures, at 600 eV and with harder PAW datasets for most non-metals, in r²SCAN+rVV10, r²SCAN, rev-vdW-DF2 and PBE0-D3(BJ), of which the last three may prefer other structures. The top and the products were also tried as a triplet and with opposed spins, in r²SCAN+rVV10.", "cells": "The film is modelled by 6 periodic cells, with no surface, which were chosen from 8 for a low energy and a wide gap. First the learned potential PET-MAD-S 1.6 quenched them from the melt at a median of about 60 K/ps, with springs to keep hot anions from pairing. r²SCAN, in an earlier build of our DFT code, then aged each by keeping whichever of over 100 local disturbances lowered it, and r²SCAN+rVV10 relaxed it to zero stress. This record uses 3 of them, with their atoms relaxed again in VASP.", "atoms_in_a_cell": {"Al": 20, "O": 70, "Zr": 20}, "check_against_measurements": "These reactions missed our check against the literature, which is thin, and covers only H₂O and H₂ at Si–O, Ge–O, Si–Si and Si–N. With zero-point energies, r²SCAN+rVV10's lowest energies of reaction were 0.5 to 1.6 eV under four measured enthalpies, in silica, a sodium silicate and amorphous silicon, with one sign right. That mean error of 1.1 eV, or 530% of their size, misses both our first mark of 35% and the looser 0.3 eV that replaced it. Looking afterwards, we found each measured value between our lowest and typical ones, so these quickly made cells' most strained bonds are probably weaker than those that such measurements see. Only two of three measured orders were right, as H₂ came out harder to free from silicon than from its nitride. Two barriers met their mark of 25% on average, which says little: H₂'s release from silicon was 36% too high, and SiO₂'s typical barrier for H₂O matched a value that a model only extrapolates from the growth of cracks.", "known_errors": "In 14 such reactions of small molecules, all four functionals put the top too low against CCSD(T), by 0.16 to 0.23 eV on average (12 to 18%). So their agreement doesn't bound the error, and a rate may be 10³ to 10⁴ times too high at 25 °C, though tunnelling would raise the true one. Their energies of reaction were 0.03 to 0.05 eV off (4 to 8%). At 26 bonds in films, none of them a sulphide or selenide, our second DFT code agreed in r²SCAN+rVV10 to about 0.01 eV (1 to 2%). So did a 2×2×2 mesh, but for In₂O₃ and silicon's Si–Si, where it was 0.05 to 0.08 eV higher (3 to 13%). The search can miss the molecule's lowest pose near a bond, which leaves a barrier too low. The rest is by the learned potential. In a cell twice as wide, tops moved by 0.05 eV on average (3%) and products by 0.08 eV (13%), mostly down. The choice of random bonds leaves a typical value unsure by about 0.2 eV (11% of a top, and 27% of an energy of reaction), and a lowest value depends on these cells' few most strained bonds. The search is less sure in a film with a metal. In three of six such cases, twice the effort found a top or products 0.3 to 0.4 eV lower (about half the lowest values' mean size). It moved medians by up to 0.4 eV (45% of their mean size) for H₂O, and by up to 1.9 eV (160%) for HBr in Al₂O₃, so a large molecule's typical values in a dense film mean little.", "definitions": "The molecule H–Y splits across one of the film's bonds M–X, to give M–Y and X–H. Here M is Al, X is O, and Y is the molecule's Cl. At a metal, Y usually ends among several cations, of which M is only one and needn't be the nearest, so a film's different bonds can give much the same products. Energies over the free gas include the strain of making room in a cell of fixed volume, which a surface would spare, and which can outweigh the bonds' own energies in a dense film or for a large molecule. The molecule reacts alone, inside the film. A second molecule, a surface, a charge or a radical can lower the barrier greatly. Other reactions, as where H goes to an atom that isn't bonded to M, weren't searched, and may be easier or end lower. These products too may lie lower once they have moved further apart. The top is the path's highest saddle, and the barrier counts from the lowest minimum found before it, which is usually the intact molecule near the bond or bound to M. Its way through the film to that minimum isn't included, and may be the slower step. The potential also proposed other forms of the molecule and of the products near the path's two ends, and the ways between those and the path weren't followed. The energy of reaction is that of the products' lowest form found. Where the film relaxed lower once the gas was taken away, energies count from that. Rates are for one bond, by harmonic transition-state theory, with no tunnelling or back reaction. Only the molecule, M, X and X's own H vibrate, none more softly than 60 cm⁻¹. A prefactor goes with the barrier as given, and so holds the zero-point term. The rate at 1 bar is the rate once there times the chance that a molecule is there, in equilibrium with an ideal gas, and free energies have each gas at 1 bar. The film needn't last at these temperatures.", "search": "The cells have 289 such bonds. The potential searched 24 at random, and 24 more whose tops or products were their cell's lowest in a quicker look at the rest. At the random ones it found the molecule falling apart once it was put there at 12, the molecule splitting at another bond first at 6, products that didn't last at 5 and a saddle at 1. Those counts aren't DFT's.", "summary_eV": {"the lowest top over the free gas": {"note": "Of the 7 bonds studied, the molecule falls apart from a start with the bond already open at 1, falls apart with no barrier once it's put there at 4 and splits at another bond first at 2. The lowest start from which it falls apart lies about 0.9 eV over the free gas, in r²SCAN+rVV10. By the potential, the molecule splits at another bond first at 6 of 24 random bonds, so it may have easier ways to react."}, "the barrier at the bond with the lowest top": {"note": "Of the 7 bonds studied, the molecule falls apart from a start with the bond already open at 1, falls apart with no barrier once it's put there at 4 and splits at another bond first at 2. By the potential, the molecule splits at another bond first at 6 of 24 random bonds, so it may have easier ways to react."}, "the lowest energy of reaction": {"r²SCAN+rVV10": -0.12, "r²SCAN": 0.27, "rev-vdW-DF2": 0.15, "PBE0-D3(BJ)": -0.32, "note": "M and X stay bonded."}, "a typical top over the free gas": {"note": "Of the 3 typical bonds studied, the molecule falls apart from a start with the bond already open at 1 and falls apart with no barrier once it's put there at 2."}, "a typical barrier": {"note": "None is given at a metal, where it would mostly measure dragging a bound molecule from another cation to a crowded bond."}, "a typical energy of reaction": {"r²SCAN+rVV10": 1.76, "r²SCAN": 2.15, "rev-vdW-DF2": 1.91, "PBE0-D3(BJ)": 1.55, "note": "It's over 3 bonds. The potential found a path of this reaction's own at only 13 of 24 random bonds. M and X stay bonded at 2 of them. A doubt at one of them: With the gas taken from the path's start, the film relaxes to a form 2.13 eV over its first, so energies over the bare film may be too high by as much."}}, "methods_agree_on": {"the sign of the lowest energy of reaction": false, "the sign of a typical energy of reaction": true, "the order of their energies of reaction": true}, "bonds": [{"cell": 1, "atoms_M_and_X": [20, 63], "chosen_for": "being typical", "outcome": "With the bond already open, the molecule falls apart. It was let go from a structure that the potential had relaxed with the molecule held together, which is no minimum, and which r²SCAN+rVV10 at 400 eV puts about 3.5 eV over the free gas. The products' lowest form is 0.65 eV under the path's own end.", "over_the_free_gas_and_the_bare_film_eV": {"products": {"r²SCAN+rVV10": 1.82, "r²SCAN": 2.22, "rev-vdW-DF2": 1.99, "PBE0-D3(BJ)": 1.58}}, "r²SCAN+rVV10": {"zero-point_energies_to_add_eV": {"products": 0.18}, "bare_film": {"M's_neighbours_Å": "O 1.72, O 1.74, O 1.77, O 1.85, O 2.08", "X's_neighbours_Å": "Al 1.94, Al 2.08, Zr 2.14, Zr 2.24", "angles_at_X_from_M_degrees": [91, 94, 109], "distances_Å": {"M–X": 2.08}, "Bader_charges": {"M": 2.49, "X": -1.51}, "gap_at_Γ_eV": {"r²SCAN+rVV10": 4.29, "PBE0-D3(BJ)": 6.2}}, "products": {"distances_Å": {"M–X": 3.15, "M–Y": 2.41, "Y–H": 3.6, "X–H": 0.98}, "Bader_charges": {"M": 2.47, "X": -1.41, "Y": -0.81, "H": 0.61}, "Y's_neighbours_Å": "Al 2.41, Al 2.52, Zr 2.69, Zr 2.89", "other_bonds_changed": {"made": {"Al–Cl(Y)": 1, "O–Zr": 2, "Zr–Cl(Y)": 2}}, "gap_at_Γ_eV": {"r²SCAN+rVV10": 4.42, "PBE0-D3(BJ)": 6.33}}, "atoms_about_M_in_the_products_Å": "Al(M) 0.00 0.00 0.00; O -1.67 0.31 -0.12; O 0.11 -1.61 -0.70; O 0.98 0.78 -1.25; O 0.74 1.20 1.15; Cl(Y) 0.71 -1.24 1.94; Zr 2.82 0.21 1.10; O(X) -1.59 -2.54 0.95; Zr -2.90 -1.31 -0.58; Al 0.51 1.00 3.07; Al -0.04 -3.31 -0.11; O -1.09 0.21 3.53; Zr -1.99 -1.51 2.94; H(H) -1.95 -3.45 0.96; O -3.63 -1.20 1.56; O -2.23 -3.07 -1.72; O 0.98 -3.97 1.27; O 3.25 -0.86 2.76; O -0.55 -2.78 3.74; O -1.14 -4.75 -0.04; Al 0.57 -4.01 3.08; O -4.54 -2.57 -0.12; O -3.16 -3.25 3.17; Al -4.38 -2.99 1.71; Al -2.29 -4.91 -1.46; O -0.71 -5.34 2.69; Al -1.53 -6.12 1.06; O -4.53 -4.76 1.24", "rates": {"25 °C": {"free_energy_of_reaction_eV": 2.46}, "400 °C": {"free_energy_of_reaction_eV": 3.08}, "900 °C": {"free_energy_of_reaction_eV": 3.9}}}}, {"cell": 3, "atoms_M_and_X": [2, 43], "chosen_for": "being typical", "outcome": "Once put beside the bond, the molecule falls apart with no barrier. It was let go from a structure that the potential had relaxed with the molecule held together, which is no minimum, and which r²SCAN+rVV10 at 400 eV puts about 3.4 eV over the free gas. M and X stay bonded in the products.", "over_the_free_gas_and_the_bare_film_eV": {"products": {"r²SCAN+rVV10": 1.85, "r²SCAN": 2.25, "rev-vdW-DF2": 1.97, "PBE0-D3(BJ)": 1.7}}, "r²SCAN+rVV10": {"zero-point_energies_to_add_eV": {"products": 0.18}, "bare_film": {"M's_neighbours_Å": "O 1.70, O 1.77, O 1.77, O 1.83", "X's_neighbours_Å": "Al 1.83, Al 1.95, Al 1.99, Zr 2.47", "angles_at_X_from_M_degrees": [92, 101, 110], "distances_Å": {"M–X": 1.83}, "Bader_charges": {"M": 2.47, "X": -1.65}, "gap_at_Γ_eV": {"r²SCAN+rVV10": 3.92, "PBE0-D3(BJ)": 5.81}}, "products": {"distances_Å": {"M–X": 1.94, "M–Y": 2.47, "Y–H": 2.43, "X–H": 0.98}, "Bader_charges": {"M": 2.48, "X": -1.49, "Y": -0.73, "H": 0.65}, "Y's_neighbours_Å": "Zr 2.45, Al 2.47, Al 2.54", "other_bonds_changed": {"made": {"Al–O": 4, "Al–Cl(Y)": 1, "O–Zr": 1, "Zr–Cl(Y)": 1}, "parted": {"Al–O": 2, "Al–O(X)": 1, "O–Zr": 3}}, "gap_at_Γ_eV": {"r²SCAN+rVV10": 3.69, "PBE0-D3(BJ)": 5.63}}, "atoms_about_M_in_the_products_Å": "Al(M) 0.00 0.00 0.00; O -0.86 0.38 1.45; O 1.41 -1.05 0.00; O 0.74 1.50 -0.69; O(X) -0.76 0.00 -1.78; Cl(Y) -1.08 -2.21 -0.25; H(H) -0.85 -0.86 -2.25; Al 0.62 1.12 -2.51; O 2.17 1.12 1.56; O -2.08 2.20 -0.62; O -3.12 -0.48 0.22; Zr -0.18 -2.74 1.96; Zr -3.06 0.60 -1.40; O -0.11 2.76 -2.60; O 1.46 -2.29 -2.65; O -0.10 0.90 -4.17; O -3.18 -0.89 -2.99; O -1.14 -2.04 -3.98; Al 0.18 -3.15 -3.50; O -1.02 -4.66 0.84; O -0.48 -4.25 -2.28; O -2.75 -3.59 -2.00; Al -1.65 -4.59 -0.95; Zr -2.21 -0.19 -4.77", "rates": {"25 °C": {"free_energy_of_reaction_eV": 2.48}, "400 °C": {"free_energy_of_reaction_eV": 3.1}, "900 °C": {"free_energy_of_reaction_eV": 3.9}}}, "doubts": ["Some of these results are doubtful; see the notes after them."], "notes_on_the_results": {"doubts": ["With the gas taken from the path's start, the film relaxes to a form 2.13 eV over its first, so energies over the bare film may be too high by as much."]}}, {"cell": 3, "atoms_M_and_X": [5, 22], "chosen_for": "being typical", "outcome": "Once put beside the bond, the molecule falls apart with no barrier. It was let go from a structure that the potential had relaxed with the molecule held together, which is no minimum, and which r²SCAN+rVV10 at 400 eV puts about 3.1 eV over the free gas. M and X stay bonded in the products.", "over_the_free_gas_and_the_bare_film_eV": {"products": {"r²SCAN+rVV10": 1.6, "r²SCAN": 2.0, "rev-vdW-DF2": 1.77, "PBE0-D3(BJ)": 1.37}}, "r²SCAN+rVV10": {"zero-point_energies_to_add_eV": {"products": 0.19}, "bare_film": {"M's_neighbours_Å": "O 1.80, O 1.81, O 1.86, O 1.88, O 1.96", "X's_neighbours_Å": "Al 1.81, Zr 2.01, Zr 2.25", "angles_at_X_from_M_degrees": [101, 125], "distances_Å": {"M–X": 1.81}, "Bader_charges": {"M": 2.51, "X": -1.4}, "gap_at_Γ_eV": {"r²SCAN+rVV10": 3.92, "PBE0-D3(BJ)": 5.81}}, "products": {"distances_Å": {"M–X": 1.87, "M–Y": 2.47, "Y–H": 2.32, "X–H": 0.97}, "Bader_charges": {"M": 2.51, "X": -1.38, "Y": -0.86, "H": 0.62}, "Y's_neighbours_Å": "Al 2.32, Al 2.34, Al 2.47, Zr 3.00", "other_bonds_changed": {"made": {"Al–Cl(Y)": 2, "Al–O": 1, "O–Zr": 1, "Zr–Cl(Y)": 1}}, "gap_at_Γ_eV": {"r²SCAN+rVV10": 3.68, "PBE0-D3(BJ)": 5.55}}, "atoms_about_M_in_the_products_Å": "Al(M) 0.00 0.00 0.00; O 0.01 -0.29 -1.74; O(X) -1.11 -1.29 0.79; O 0.98 1.59 0.27; O -1.35 1.20 0.62; O 1.42 -1.39 0.29; H(H) -1.37 -0.88 1.63; Cl(Y) 0.59 0.11 2.40; Al -0.16 2.19 1.63; O -0.57 -3.21 -0.68; Zr 0.42 -3.11 1.15; O -2.22 -1.82 -1.89; Al -3.07 1.28 0.87; Zr -2.54 -2.70 -0.05; O 3.27 0.55 1.89; O -3.84 -0.93 0.41; O -1.33 2.15 3.19; O 0.26 -2.33 3.38; O -1.51 -3.47 1.90; O 1.06 2.99 2.84; O -3.51 0.55 2.46; Al 0.57 -0.71 4.57; O -1.24 -0.72 4.45; Zr 2.82 1.87 3.35; Al -4.16 -1.21 2.15; O 1.18 1.08 4.66", "rates": {"25 °C": {"free_energy_of_reaction_eV": 2.25}, "400 °C": {"free_energy_of_reaction_eV": 2.87}, "900 °C": {"free_energy_of_reaction_eV": 3.68}}}}, {"cell": 3, "atoms_M_and_X": [11, 30], "chosen_for": "a low top", "outcome": "Once put beside the bond, the molecule falls apart with no barrier. It was let go from a structure that the potential had relaxed with the molecule held together, which is no minimum, and which r²SCAN+rVV10 at 400 eV puts about 1.1 eV over the free gas. M and X stay bonded in the products.", "over_the_free_gas_and_the_bare_film_eV": {"products": {"r²SCAN+rVV10": 0.34, "r²SCAN": 0.73, "rev-vdW-DF2": 0.58, "PBE0-D3(BJ)": 0.18}}, "r²SCAN+rVV10": {"zero-point_energies_to_add_eV": {"products": 0.16}, "bare_film": {"M's_neighbours_Å": "O 1.80, O 1.83, O 1.84, O 1.85, O 1.91", "X's_neighbours_Å": "Al 1.85, Zr 2.13, Zr 2.34, Zr 2.36", "angles_at_X_from_M_degrees": [91, 101, 110], "distances_Å": {"M–X": 1.85}, "Bader_charges": {"M": 2.5, "X": -1.44}, "gap_at_Γ_eV": {"r²SCAN+rVV10": 3.92, "PBE0-D3(BJ)": 5.81}}, "products": {"distances_Å": {"M–X": 1.95, "M–Y": 2.63, "Y–H": 2.01, "X–H": 0.99}, "Bader_charges": {"M": 2.51, "X": -1.43, "Y": -0.8, "H": 0.63}, "Y's_neighbours_Å": "Al 2.44, Al 2.63, Zr 2.91, Zr 3.16", "other_bonds_changed": {"made": {"Al–Cl(Y)": 1, "Zr–Cl(Y)": 1}}, "gap_at_Γ_eV": {"r²SCAN+rVV10": 3.86, "PBE0-D3(BJ)": 5.75}}, "atoms_about_M_in_the_products_Å": "Al(M) 0.00 0.00 0.00; O -0.91 1.29 0.89; O -1.25 -0.91 -0.97; O 0.60 0.98 -1.44; O -0.10 -1.19 1.51; O(X) 1.50 -1.12 -0.57; H(H) 2.13 -0.84 0.14; Cl(Y) 2.16 0.84 1.24; Zr -0.40 -2.48 -1.99; Zr 2.36 0.27 -2.38; Zr 0.09 2.75 1.97; Zr 1.34 -3.06 0.57; O 1.15 3.29 0.31; O 0.61 1.25 3.38; O 1.39 -1.80 -2.91; O 2.62 -2.01 1.80; O 1.15 -3.82 -1.52; Al 2.85 3.17 1.01; O 3.30 -3.14 -0.37; O 4.33 2.36 1.52", "rates": {"25 °C": {"free_energy_of_reaction_eV": 0.95}, "400 °C": {"free_energy_of_reaction_eV": 1.55}, "900 °C": {"free_energy_of_reaction_eV": 2.33}}}}, {"cell": 3, "atoms_M_and_X": [11, 52], "chosen_for": "low products", "outcome": "By the potential, the molecule splits at another bond first, so only these products are given, as DFT relaxed them from the potential's. M and X stay bonded in the products.", "over_the_free_gas_and_the_bare_film_eV": {"products": {"r²SCAN+rVV10": -0.12, "r²SCAN": 0.27, "rev-vdW-DF2": 0.15, "PBE0-D3(BJ)": -0.32}}, "r²SCAN+rVV10": {"zero-point_energies_to_add_eV": {"products": 0.16}, "bare_film": {"M's_neighbours_Å": "O 1.80, O 1.83, O 1.84, O 1.85, O 1.91", "X's_neighbours_Å": "Al 1.79, Al 1.83, Zr 2.12", "angles_at_X_from_M_degrees": [111, 127], "distances_Å": {"M–X": 1.83}, "Bader_charges": {"M": 2.5, "X": -1.53}, "gap_at_Γ_eV": {"r²SCAN+rVV10": 3.92, "PBE0-D3(BJ)": 5.81}}, "products": {"distances_Å": {"M–X": 1.95, "M–Y": 2.55, "Y–H": 2.35, "X–H": 1.01}, "Bader_charges": {"M": 2.51, "X": -1.5, "Y": -0.8, "H": 0.64}, "Y's_neighbours_Å": "Al 2.55, Al 2.55, Zr 3.00, Zr 3.13", "other_bonds_changed": {"made": {"Al–Cl(Y)": 1, "Zr–Cl(Y)": 1}}, "gap_at_Γ_eV": {"r²SCAN+rVV10": 3.8, "PBE0-D3(BJ)": 5.7}}, "atoms_about_M_in_the_products_Å": "Al(M) 0.00 0.00 0.00; O -1.29 -0.74 -1.06; O -0.91 1.35 0.86; O 1.21 -1.12 -0.85; O -0.10 -1.15 1.48; O(X) 0.62 1.29 -1.32; H(H) 1.13 1.92 -0.71; Cl(Y) 2.15 0.81 1.10; Al -0.09 -0.25 2.98; Zr 2.40 0.15 -2.40; Zr 0.10 2.82 1.93; Al -0.19 2.76 -2.14; O -1.97 2.37 -1.71; O 1.19 3.31 0.21; O 0.62 1.33 3.30; O 2.65 -1.94 1.76; O 3.85 1.27 -1.31; O 1.53 3.31 -2.48; Al 2.86 3.25 0.95; O -0.62 2.27 -3.78; O 4.31 2.42 1.46", "rates": {"25 °C": {"free_energy_of_reaction_eV": 0.5}, "400 °C": {"free_energy_of_reaction_eV": 1.12}, "900 °C": {"free_energy_of_reaction_eV": 1.92}}}}, {"cell": 3, "atoms_M_and_X": [16, 57], "chosen_for": "a low top", "outcome": "By DFT, the molecule splits at another bond first, so only these products are given, as DFT relaxed them from the potential's. M and X stay bonded in the products.", "over_the_free_gas_and_the_bare_film_eV": {"products": {"r²SCAN+rVV10": -0.05, "r²SCAN": 0.35, "rev-vdW-DF2": 0.18, "PBE0-D3(BJ)": -0.21}}, "r²SCAN+rVV10": {"zero-point_energies_to_add_eV": {"products": 0.17}, "bare_film": {"M's_neighbours_Å": "O 1.74, O 1.75, O 1.78, O 1.79", "X's_neighbours_Å": "Al 1.74, Al 1.85, Zr 2.15", "angles_at_X_from_M_degrees": [115, 129], "distances_Å": {"M–X": 1.74}, "Bader_charges": {"M": 2.48, "X": -1.58}, "gap_at_Γ_eV": {"r²SCAN+rVV10": 3.92, "PBE0-D3(BJ)": 5.81}}, "products": {"distances_Å": {"M–X": 1.87, "M–Y": 2.41, "Y–H": 2.41, "X–H": 1.0}, "Bader_charges": {"M": 2.49, "X": -1.5, "Y": -0.81, "H": 0.65}, "Y's_neighbours_Å": "Al 2.41, Al 2.56, Zr 3.03, Zr 3.13", "other_bonds_changed": {"made": {"Al–Cl(Y)": 1, "Zr–Cl(Y)": 1}}, "gap_at_Γ_eV": {"r²SCAN+rVV10": 3.92, "PBE0-D3(BJ)": 5.8}}, "atoms_about_M_in_the_products_Å": "Al(M) 0.00 0.00 0.00; O 0.64 1.19 -1.10; O -0.57 0.67 1.59; O -1.67 0.19 -0.68; O(X) 1.46 -0.86 0.80; H(H) 1.05 -1.41 1.53; Cl(Y) -0.59 -2.33 0.03; Zr -2.70 -0.38 0.98; Zr -1.26 1.86 -1.96; O 1.13 -1.93 -2.23; O 2.91 1.36 0.49; Al 2.89 0.01 1.60; Zr 2.48 -2.43 -0.61; O -2.08 -1.90 2.30; O 1.84 0.36 3.16; O 0.73 -2.09 3.24; O -2.21 -2.14 -2.44; O 3.95 -1.37 0.96; O 2.15 -3.61 1.07; Al -2.77 -3.18 -1.02; Al 1.94 -1.09 4.34; Al 2.06 -3.47 2.86; O -1.54 -4.39 -1.73; O 3.12 -2.07 3.46; O -0.10 -5.12 0.85", "rates": {"25 °C": {"free_energy_of_reaction_eV": 0.58}, "400 °C": {"free_energy_of_reaction_eV": 1.2}, "900 °C": {"free_energy_of_reaction_eV": 2.01}}}}, {"cell": 3, "atoms_M_and_X": [16, 74], "chosen_for": "a low top", "outcome": "Once put beside the bond, the molecule falls apart with no barrier. It was let go from a structure that the potential had relaxed with the molecule held together, which is no minimum, and which r²SCAN+rVV10 at 400 eV puts about 0.9 eV over the free gas. M and X stay bonded in the products.", "over_the_free_gas_and_the_bare_film_eV": {"products": {"r²SCAN+rVV10": -0.1, "r²SCAN": 0.3, "rev-vdW-DF2": 0.15, "PBE0-D3(BJ)": -0.27}}, "r²SCAN+rVV10": {"zero-point_energies_to_add_eV": {"products": 0.16}, "bare_film": {"M's_neighbours_Å": "O 1.74, O 1.75, O 1.78, O 1.79", "X's_neighbours_Å": "Al 1.78, Zr 2.03, Zr 2.30", "angles_at_X_from_M_degrees": [93, 104], "distances_Å": {"M–X": 1.78}, "Bader_charges": {"M": 2.48, "X": -1.46}, "gap_at_Γ_eV": {"r²SCAN+rVV10": 3.92, "PBE0-D3(BJ)": 5.81}}, "products": {"distances_Å": {"M–X": 1.86, "M–Y": 2.53, "Y–H": 2.42, "X–H": 1.02}, "Bader_charges": {"M": 2.49, "X": -1.46, "Y": -0.8, "H": 0.64}, "Y's_neighbours_Å": "Al 2.53, Al 2.57, Zr 3.05, Zr 3.12", "other_bonds_changed": {"made": {"Al–Cl(Y)": 1}}, "gap_at_Γ_eV": {"r²SCAN+rVV10": 3.84, "PBE0-D3(BJ)": 5.73}}, "atoms_about_M_in_the_products_Å": "Al(M) 0.00 0.00 0.00; O 1.44 -0.81 0.53; O 0.46 1.29 -1.12; O -0.76 0.65 1.51; O(X) -1.68 -0.01 -0.80; H(H) -1.76 -0.85 -1.37; Cl(Y) -0.72 -2.42 0.15; Zr -2.83 -0.40 1.05; O -1.50 2.71 -0.18; O 0.95 -1.92 -2.25; Zr -1.40 1.87 -2.06; O -1.38 0.10 -3.45; O -2.28 -1.91 2.35; O -2.29 -1.99 -2.34; O -3.78 -1.83 -0.10; O -3.37 1.23 -2.46; Al -3.08 -0.54 -3.10; Al -2.88 -3.18 -1.01; O -1.69 -4.37 -1.79; O -0.26 -5.17 0.79", "rates": {"25 °C": {"free_energy_of_reaction_eV": 0.52}, "400 °C": {"free_energy_of_reaction_eV": 1.14}, "900 °C": {"free_energy_of_reaction_eV": 1.96}}}}], "run_times": ["r²SCAN+rVV10 relaxation of the film alone, in VASP, 3 runs (110 atoms): 172 to 228 s each on 16 vCPUs (AMD EPYC, Intel Xeon).", "a search for the reaction's paths with the learned potential PET-MAD and D3(BJ), 3 runs (112 atoms): 6,372 to 10,139 s each on 8 vCPUs (AMD EPYC).", "r²SCAN+rVV10 search for the saddle and its two sides, in VASP, with the learned potential PET-MAD choosing the steps, 6 runs (112 atoms): 562 to 10,253 s each on 16 vCPUs (AMD EPYC).", "r²SCAN+rVV10 relaxation of the products, in VASP, with the learned potential PET-MAD choosing the steps, 7 runs (112 atoms): 180 to 347 s each on 16 vCPUs (AMD EPYC, Intel Xeon).", "single points in r²SCAN+rVV10, then rev-vdW-DF2, then r²SCAN, then PBE0-D3(BJ), in VASP, 10 runs (2 to 112 atoms): 176 to 5,634 s each on 16 vCPUs (AMD EPYC).", "r²SCAN+rVV10 vibrations of the reacting atoms, by finite differences, in VASP, 14 runs (110 to 112 atoms): 552 to 2,459 s each on 16 vCPUs (AMD EPYC, Intel Xeon).", "r²SCAN+rVV10 single points with no spin, opposed spins and as a triplet, in VASP, 7 runs (112 atoms): 465 to 1,481 s each on 16 vCPUs (AMD EPYC).", "r²SCAN+rVV10 relaxation of the film once the gas is taken out, in VASP, with the learned potential PET-MAD choosing the steps, 7 runs (110 atoms): 262 to 574 s each on 16 vCPUs (AMD EPYC, Intel Xeon).", "r²SCAN+rVV10 relaxation and vibrations of the free gas, in VASP (2 atoms): 303 s on 16 vCPUs (Intel Xeon)."]}